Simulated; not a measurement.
{"formula": "LiAmO2", "space_group": "Pnma", "property": "magnetic ordering temperature, exchange couplings and magnons", "method": {"name": "r²SCAN linear response, with a classical Monte Carlo", "program": "The DFT code and UppASD 6.0.2", "known_error": "Our tests had too few crystals with such spins to give its error, but a weak ferromagnet's temperature can be over ten times too high."}, "notes": ["These values belong to the calculated collinear order, which may well not be the real one, and another order would have others.", "The spins are turned slightly, with all the electrons free to relax, and the energy is mapped on E = −Σ J e·e over pairs of unit vectors, so a positive J favours parallel spins.", "The response is on a k-mesh of 512 points, with 172 empty bands and a smearing of 0.1 eV.", "The Curie–Weiss temperature is much rougher than an ordering temperature, and can have the wrong sign where couplings compete.", "The remaining notes are on the crystal's structure and ground state.", "Nearly all the compounds of Am from which the hull is built are copies of like elements' compounds, so a missing competing phase is likelier than usual.", "A partly filled 5f shell has several states in r²SCAN, and a calculation can end in one that is up to 0.1 eV per atom above the lowest, with another gap and another ranking of the magnetic orders. In our tests against measurement, r²SCAN bound trivalent americium too weakly, by about 0.8 eV for each Am atom, and tetravalent by 0.4. So it can make americium divalent where it really isn't.", "The ground state's moments on americium are the spins alone, without the orbital moments that spin–orbit coupling brings. In trivalent americium, the usual kind, the orbital moment cancels the spin, so americium may really have no moment.", "r²SCAN can give a metal moments that are too large, or that the real one lacks, and can choose the wrong order."], "caution": "Some of these results are doubtful; see the notes after them.", "structure": {"cell": {"a": 11.488, "b": 3.506, "c": 5.383}, "sites": [["Li", "4c", 0.064, 0.25, 0.0972], ["Am", "4c", 0.3599, 0.25, 0.0513], ["O", "4c", 0.03, 0.25, 0.7513], ["O", "4c", 0.1972, 0.25, 0.3049]], "relaxed_in": "r²SCAN", "starting_structure": "a guess, made by putting other elements into another crystal's structure, with its cell estimated from like compounds, by learned potentials and a fit to DFT's volumes"}, "values": {"curie_temperature_K": null}, "ground_state": {"method": "r²SCAN", "program": "dft", "energy_above_hull_meV_per_atom": 43, "magnetic_order": "ferromagnetic"}, "notes_on_the_results": {"notes": ["Because of the f moments of Am, none of the figures below is given as a value.", "An oxide or a halide without a gap is often a false metal, whose couplings can be far from the real crystal's.", "In this calculation it is a metal. Its spins are Am 6.00 μB, with what they induce around them. Spin–orbit coupling is left out, and the functional describes the f moments of Am badly, so what follows may be far from the truth.", "The chief couplings in meV, each with the first atom's number of such neighbours: Am–Am +7.1 (2 at 3.51 Å), +10.0 (2 at 3.71 Å), +6.9 (4 at 4.09 Å), +0.6 (2 at 7.01 Å), +0.24 (4 at 7.06 Å).", "All of one atom's couplings add up to: Am +65.4 meV. The model fades them out between 7 and 14 Å, and each sum is of the faded ones, though the chief couplings are given whole.", "In the model this order is stable against every small turn, so no spiral, canting or other order lies lower.", "In a classical Monte Carlo (UppASD) it orders at 188 K, against 253 K in mean field. The Curie–Weiss temperature is +253 K.", "Magnons, by UppASD's linear spin-wave theory without anisotropy: their band is 33 meV wide, and the stiffness D of ħω = Dq² is 57 meV Å², the geometric mean of three principal values that run from 36 to 76. That is an exchange stiffness A of 2.5 pJ/m. The higher magnons would be broadened by the electrons' spin flips.", "The remaining notes are on the crystal's structure and ground state.", "Another structure of this formula, one built by analogy with a form of LiNdO₂, in space group P2_1/c, lies 17 meV per atom below the crystal.", "r²SCAN puts the filled 5f levels of americium too high and the empty ones too low, which can close a gap, and then makes its magnetic order unreliable. Such salts are usually insulators, so the real crystal may well have a gap.", "Spin–orbit coupling takes the ground state's density of states at the Fermi level from 0.27 to 0.54 per eV per atom. So large a change may come from a sharp peak, and is then unreliable."]}, "run_times": {"this_property": ["r²SCAN single point (16 atoms, 72 k-points, spin-polarised, light settings): 19 s on 4 vCPUs (AMD EPYC).", "r²SCAN single point with exchange couplings (16 atoms, 512 k-points, spin-polarised): 77 min on 16 vCPUs (Intel Xeon).", "UppASD, classical Heisenberg Monte Carlo temperature scan with the model's ground state and spin waves (4 spins and 408 couplings per cell, supercells of some thousands of spins): 28 s on 16 vCPUs (AMD EPYC).", "Together these used 21 vCPU-hours."]}}